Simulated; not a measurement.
{"material": "amorphous La₅₃Zr₄₀Te₇ oxide", "nominal_atomic_percent": {"La": 19.38, "O": 63.44, "Te": 2.56, "Zr": 14.63}, "how_its_cells_were_made": "The learned potential PET-MAD-S 1.6 cooled 6 melts of about 101 atoms (starting temperature 3700 to 4400 K) at 82 to 270 K/ps, with its pressure corrected to DFT's, to 45% of their starting temperature, and then to 300 K in a few ps. VASP, in r²SCAN+rVV10 without spin, then relaxed each glass's atoms and volume at 0 K. Springs kept the hot anions from pairing. So fast a quench leaves more disorder than a real glass has, and the composition may really crystallise or unmix.", "cell": "Number 4 of 6. One cell's values scatter about the glass's.", "atoms_in_the_cell": {"La": 20, "O": 64, "Te": 2, "Zr": 15}, "structure": {"method": "A learned potential's quench, last relaxed in r²SCAN+rVV10 by our DFT code.", "cubic_cell_side_angstrom": 11.565, "positions_angstrom": {"La": [[11.48, 3.02, 0.8], [11.23, 8.5, 8.61], [4.3, 9.79, 9.37], [6.25, 0.17, 3.68], [3.41, 4.78, 1.14], [5.36, 8.29, 6.32], [7.53, 8.34, 3.36], [10.08, 0.03, 2.96], [6.6, 1.34, 8.71], [8.67, 2.27, 5.81], [3.19, 3.19, 9.38], [7.65, 7.91, 9.21], [7.82, 2.37, 1.13], [2.24, 10.53, 2.85], [9.95, 1.16, 9.34], [4.08, 1.29, 6.33], [5.9, 4.83, 3.87], [11.55, 4.38, 7.42], [0.55, 0.73, 5.9], [7.27, 10.46, 0.31]], "O": [[6.33, 1.35, 5.93], [3.12, 7.08, 5.92], [8.11, 1.62, 3.46], [0.86, 10.1, 4.72], [7.71, 0.82, 10.57], [7.2, 5.53, 9.45], [5.5, 7.21, 4.29], [8.16, 10.52, 2.41], [0.93, 4.92, 5.25], [9.82, 0.15, 5.35], [5.29, 3.31, 8.39], [2.0, 1.63, 7.92], [4.88, 4.61, 5.99], [4.73, 6.58, 1.77], [0.22, 8.17, 6.29], [0.86, 1.06, 3.6], [2.74, 0.94, 1.57], [9.3, 9.5, 10.9], [8.47, 0.38, 7.64], [3.6, 7.74, 10.5], [7.49, 4.51, 6.28], [9.9, 4.32, 5.65], [4.44, 3.18, 2.78], [4.32, 0.77, 9.64], [8.81, 7.3, 1.48], [6.15, 8.68, 10.79], [11.19, 4.19, 10.02], [9.58, 5.69, 7.98], [1.65, 3.62, 2.34], [0.88, 1.32, 10.3], [9.24, 4.26, 0.33], [3.84, 0.56, 4.15], [11.06, 9.38, 2.26], [8.04, 5.96, 4.02], [0.78, 5.69, 1.12], [10.57, 6.62, 3.41], [5.85, 9.29, 2.02], [4.19, 10.43, 0.05], [4.11, 2.92, 11.43], [3.1, 5.44, 3.65], [7.34, 4.35, 2.13], [3.53, 9.26, 4.6], [1.43, 7.44, 3.77], [10.77, 2.16, 7.26], [2.45, 5.25, 10.46], [9.15, 9.05, 7.73], [8.53, 2.99, 9.06], [3.02, 8.59, 1.92], [9.92, 6.68, 10.52], [2.53, 4.8, 7.73], [0.06, 11.05, 8.31], [2.67, 2.8, 5.32], [0.8, 6.5, 8.76], [9.38, 9.1, 4.77], [6.19, 9.7, 8.1], [4.81, 6.6, 8.18], [6.87, 9.92, 5.23], [10.61, 4.14, 2.7], [2.48, 8.58, 8.14], [9.96, 1.37, 0.98], [2.62, 10.89, 6.88], [7.13, 6.9, 6.96], [0.39, 8.11, 10.99], [5.94, 0.81, 1.32]], "Te": [[8.86, 5.9, 6.04], [1.69, 0.13, 9.05]], "Zr": [[10.31, 8.38, 0.56], [8.56, 10.31, 6.33], [2.92, 5.02, 5.74], [2.76, 2.21, 3.33], [3.56, 7.45, 3.53], [4.63, 8.33, 0.69], [0.68, 5.39, 3.3], [0.42, 6.01, 10.74], [11.19, 8.38, 4.24], [6.07, 5.07, 7.71], [4.25, 0.91, 0.29], [2.09, 8.97, 6.09], [9.07, 5.4, 2.26], [9.04, 4.78, 9.9], [2.9, 6.69, 8.9]]}}, "density": {"method": "The volume that VASP's r²SCAN+rVV10 gave after the learned potential's quench.", "known_error": "It was 4% from the measured density (root mean square) in 45 oxide glasses and dense films.", "g_per_cm3": 5.83}, "thermal_conductivity": {"method": "Calculated by the harmonic theory of Allen and Feldman, in r²SCAN+rVV10 without spin, by our plane-wave PAW DFT code. That relaxed the cell's atoms again at its volume, to 0.003 eV/Å, and found its force constants by perturbation theory, at 500 eV and Γ. They were interpolated to 4×4×4 wavevectors, with the long-ranged forces of the Born charges. A mode's diffusivity sums its couplings to the others by the heat flux, and we gave that sum's delta function a Gaussian's standard deviation of 0.93 meV, which is four spacings of the lower half of the modes. The modes have Bose–Einstein statistics, and the structure is frozen at every temperature. Anharmonicity, the long free paths of sound waves, any electrons' heat and a film's interfaces are left out.", "known_error": "It usually reads low, and it failed its check on films. For about 55 bulk oxide glasses at room temperature, it gave a median 0.8 of the measured value, and 0.65 to 1.1 for eight in ten. About a quarter of those were measured as diffusivities, which we multiplied by our own heat capacities. For 19 oxide and nitride films the median was 0.8 too, but that range was 0.5 to 1.6, and it predicted the changes between one laboratory's films no better than assuming none. In–Zn and In–Ga–Zn oxides read 0.45 to 0.75, and no oxide of Hf or Zr could be checked. Other temperatures are nearly unchecked, and the cold values can be much lower still, as Si₃N₄'s was at 100 K.", "at_300_k_w_per_m_k": 0.748, "along_x_y_and_z_at_300_k_w_per_m_k": [0.717, 0.711, 0.816], "by_temperature_w_per_m_k": {"100 K": 0.397, "150 K": 0.541, "200 K": 0.638, "250 K": 0.704, "300 K": 0.748, "400 K": 0.801, "500 K": 0.828, "600 K": 0.845}}, "dielectric_response": {"method": "Perturbation theory in r²SCAN+rVV10 by our DFT code, on a shifted 2×2×2 mesh, with the ions' part from the harmonic modes at Γ. One soft mode can dominate that part in a cell.", "known_error": "These weren't themselves checked against measurements. In 356 oxide cells both constants were a median 2% above those of a method in VASP, whose static constant erred by about 25% against measured oxides. That one was 1.6 to 1.8 times too high for five of nine films with much La or Zr, and only 0.4 to 0.6 of the four highest measured constants, those of Nb₂O₅, SrTa₂O₆, LaLuO₃ and a bismuth borate.", "electronic_dielectric_constant": 4.36, "static_dielectric_constant": 26.1, "mean_born_charges_e": {"La": 4.14, "O": -2.6, "Te": 4.06, "Zr": 5.01}}, "notes_on_the_results": {"remarks": ["1 of the 6 melts showed Bragg peaks at first, and ended amorphous only when cooled again, faster."]}, "run_times": ["r²SCAN+rVV10 relaxation, perturbation theory with a field and Allen–Feldman sums in our DFT code (101 atoms): 779 s on 16 vCPUs (AMD EPYC)."]}